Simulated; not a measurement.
{"formula": "SrTe", "space_group": "Fm-3m", "property": "surface energy and band edges", "of": {"face": "(2 1 0)", "termination": "half a plane of SrTe, with SrTe at 1.49 Å beneath it as cut"}, "method": {"name": "r²SCAN+rVV10 on a slab, with HSE06 for the band edges that are marked so", "program": "dft", "known_error": "In our tests on ten faces, ionisation energies were on average 0.4 eV off in HSE06 and 0.8 in r²SCAN, and up to 1.1 and 1.7 too low (MgO), and seven faces' affinities 0.3 and 0.4 eV off on average, and up to 0.9 and 1.2; the surface energy is untested."}, "notes": ["The band edges are the crystal's own, and leave out the face's states in the gap.", "The cut leaves half of one plane on each side, and a face that ends in a whole plane can have very different values.", "The cut breaks 12.1 Sr–Te (3.33 Å) bonds per nm², for the two new faces together.", "The slab is bare and stoichiometric. A learned potential (PET-OMat) chose its cut and starting positions, from which r²SCAN+rVV10 relaxed it, with its middle held. A reconstruction may have been missed.", "The remaining notes are on the crystal's structure and ground state.", "The gap in r²SCAN+rVV10 is typically 20 to 30% too narrow, by our tests.", "With spin–orbit coupling a gap in r²SCAN+rVV10 is usually too narrow, so it needn't be nearer the real one than the gap without."], "structure": {"cell": {"a": 6.666}, "sites": [["Sr", "4a", 0, 0, 0], ["Te", "4b", 0.5, 0.5, 0.5]], "relaxed_in": "r²SCAN+rVV10", "starting_structure": "a calculated one from the Materials Project", "slab": {"atoms": 56, "thickness_A": 20.9, "surface_cell": {"a": 6.67, "b": 14.91, "gamma": 90.0}}}, "values": {"surface_energy_J_per_m2": 0.65, "ionisation_energy_eV": 4.72, "electron_affinity_eV": 2.64, "ionisation_energy_hse06_eV": 4.92, "electron_affinity_hse06_eV": 2.48, "gap_at_face_eV": 1.96, "filled_surface_states_above_valence_top_eV": 0.12, "tensile_surface_stress_averaged_over_directions_N_per_m": 0.5, "outer_atoms_move_out_from_slab_middle_A": {"Sr": -0.15, "Te": 0.08}}, "measured": ["Measured on SrTe (Fm-3m): electron affinity 2.4 eV (temperature dependence of conductivity and thermionic emission)."], "ground_state": {"method": "r²SCAN+rVV10", "program": "dft", "energy_above_hull_meV_per_atom": 0, "magnetic_order": "none"}, "notes_on_the_results": {"notes": ["The values leave out spin–orbit coupling, which takes the crystal's gap from 2.08 to 1.81 eV, and can move both band edges.", "Another cut of this face gives 0.63 J/m²."]}, "run_times": {"this_property": ["The learned potential PET-OMat, first guess at the structure, which DFT may not use (2 atoms): 15 s on 4 vCPUs (AMD EPYC).", "The learned potential PET-OMat, screening and relaxations of candidate slabs, 3 runs (at most 128 atoms): from 32 s (1 face) to 42 s (8 faces) on 16 vCPUs (AMD EPYC), summing to 1.8 min.", "r²SCAN+rVV10 relaxation in a fixed cell (10 atoms, 16 k-points, cell with vacuum, 4 steps): 17 s on 4 vCPUs (AMD EPYC).", "r²SCAN+rVV10 relaxation in a fixed cell, 9 runs (cell with vacuum): from 8 s (14 atoms, 16 k-points, 4 steps) to 73 s (56 atoms, 6 k-points, 4 steps) on 16 vCPUs (AMD EPYC), summing to 4.0 min.", "r²SCAN+rVV10 single point, 14 runs: from 5 s (2 atoms, 200 k-points) to 50 s (28 atoms, 4 k-points, cell with vacuum) on 4 vCPUs (AMD EPYC), summing to 4.5 min.", "r²SCAN+rVV10 single point, 6 runs (cell with vacuum): from 12 s (20 atoms, 16 k-points) to 53 s (40 atoms, 8 k-points) on 16 vCPUs (AMD EPYC), summing to 3.2 min.", "r²SCAN+rVV10 single point with band energies, 5 runs (cell with vacuum): from 9 s (14 atoms, 25 k-points, bands at 17 k-points) to 2.4 min (56 atoms, 8 k-points, bands at 14 k-points) on 16 vCPUs (AMD EPYC), summing to 4.6 min.", "r²SCAN+rVV10 single point with band energies (2 atoms, 5×5×5 k-mesh, bands at 1 k-point): 5 s on 4 vCPUs (AMD EPYC).", "HSE06 single point with band energies (2 atoms, 5×5×5 k-mesh, bands at 1 k-point): 4 s on 16 vCPUs (AMD EPYC).", "HSE06 single point, 5 runs (cell with vacuum): from 35 s (10 atoms, 9 k-points) to 16 min (28 atoms, 4 k-points) on 16 vCPUs (AMD EPYC), summing to 36 min.", "Together these used 14 vCPU-hours.", "These runs were for 5 cuts of its faces together."]}}